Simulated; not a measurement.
{"formula": "AlN", "space_group": "P6_3mc", "property": "the optical frequencies, with the atoms that move in each", "method": {"name": "lattice dynamics at Γ, starting from the crystal as relaxed in LAK", "program": "VASP 6.6.1", "run_in": "LAK", "as_run": ["VASP calculated the vibrations at Γ from displacements in LAK, for the relaxed crystal."], "in_general": "The harmonic frequencies at the zone centre of the primitive cell are calculated in the ground state's own method and magnetic order, for a metal or an insulator. They leave out the longitudinal shift, anharmonicity and the rest of the zone, so they can't show that a crystal is stable. Against 15 or more crystals' measurements, r²SCAN's and HSE06's highest frequency was typically 2 or 3% off, more if soft. Our DFT code gives the force constants, or VASP the forces on displaced atoms, from which our own scripts take them. The scripts impose the crystal's symmetry and the acoustic sum rule, and find the modes."}, "notes": ["VASP calculated the vibrations at Γ from displacements in LAK, for the relaxed crystal."], "values": {"lowest_optical_vibration_at_Γ_in_cm⁻¹": 255, "highest_vibration_at_Γ_without_the_longitudinal_shift_in_cm⁻¹": 752}, "structure": {"cell": {"a": 3.112, "c": 4.993}, "sites": [["Al", "2b", "1/3", "2/3", 0], ["N", "2b", "1/3", "2/3", 0.3813]], "relaxed_in": "LAK", "starting_structure": "a measured one from the Crystallography Open Database"}, "notes_on_the_results": {"notes": ["Optical vibrations at Γ in cm⁻¹, each with the element that has the largest share of its kinetic energy: 255 (×2, 72% Al), 562 (100% Al), 630 (66% N), 667 (×2, 72% N), 681 (×2, 66% N), 752 (100% N). In a polar crystal these are the transverse frequencies.", "Each element's frequency in cm⁻¹, if one of its atoms moved in every primitive cell, all in step, with the other atoms held, as a root mean square over sites and directions: Al 430 and N 593. That leaves out the forces between an atom and its own copies, the nearest 3.1 Å away, so an atom that moved alone could be far faster. The root mean square of all the frequencies at Γ, with the three acoustic ones as zero, is 518 cm⁻¹."]}, "run_times": {"this_calculation": ["VASP, LAK forces in one displaced cell for Γ phonons, 4 runs (4 atoms, 320 k-points): 20 to 25 s each on 16 vCPUs, summing to 92 s."]}}